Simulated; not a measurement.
{"formula": "Sr2IrN2", "space_group": "I4/mmm", "property": "plasma frequency and Fermi velocity", "method": {"name": "r²SCAN", "program": "The DFT code and BoltzTraP2 26.3.1", "known_error": "In our tests on 28 metals, its plasma frequencies missed the measured ones by 13% in the median and were mostly too high, most of all in the magnets Fe and FeSn, at 1.7 and 2.6 times the measured."}, "notes": ["BoltzTraP2 interpolated the bands from 126 irreducible k-points. The sums over the Fermi surface are at 300 K, without spin–orbit coupling. The plasma frequency is Drude's, unscreened. All electrons are taken to have one mean free path λ, which isn't calculated. Correlations that make electrons heavier are left out.", "These are the figures of the magnetic order that is given, and can change much with that order."], "caution": "The crystal's structure or ground state is in some doubt; see the notes after the results.", "values": {"plasma_frequency_eV": 1.61, "rms_fermi_velocity_1e5_m_per_s": 2.04, "resistivity_times_mean_free_path_1e-16_ohm_m2": 39.6, "lowest_plasma_frequency_eV": 1.6, "highest_plasma_frequency_eV": 1.62, "resistivity_times_mean_free_path_along_best_axis_1e-16_ohm_m2": 37.6, "resistivity_times_mean_free_path_along_worst_axis_1e-16_ohm_m2": 44.1}, "structure": {"cell": {"a": 3.904, "c": 12.531}, "sites": [["Sr", "4e", 0, 0, 0.3556], ["Ir", "2a", 0, 0, 0], ["N", "4e", 0, 0, 0.1474]], "relaxed_in": "r²SCAN", "starting_structure": "a calculated one, made by putting other elements into a structure from the Materials Project or the Crystallography Open Database and relaxing it with the learned potential PET-OMat"}, "ground_state": {"method": "r²SCAN", "program": "dft", "energy_above_hull_meV_per_atom": 0, "magnetic_order": "antiferromagnetic"}, "notes_on_the_results": {"notes": ["The plasma frequency is 1.60 eV in the ab plane and 1.62 along c, with a root mean square of 1.61. On their own k-mesh, these sums have 0.45 states per eV and atom at the Fermi level.", "The resistivity times λ is 37.6 × 10⁻¹⁶ Ω m² in the ab plane and 44.1 along c, with a harmonic mean of 39.6.", "The remaining notes are on the crystal's structure and ground state.", "DFT often gives a metal weak moments that the real one lacks, so this one's may not be real."]}, "run_times": {"this_property": ["r²SCAN single point with band energies, 3 runs (10 atoms, 486 k-points, spin-polarised): from 13 s (bands at 56 k-points) to 42 s (bands at 320 k-points) on 16 vCPUs (AMD EPYC), summing to 79 s.", "BoltzTraP2, band interpolation and Boltzmann transport, 2 runs (10 atoms, 8 bands): 3 s (56 irreducible k-points) and 4 s (126 irreducible k-points) on 4 vCPUs (AMD EPYC).", "Together these used 22 vCPU-minutes."]}}